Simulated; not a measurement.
{"formula": "Na2Sc2TiS6", "space_group": "C2/m", "property": "band gap", "method": {"name": "HSE06, without phonons or spin–orbit coupling, but for the values that name the coupling", "program": "dft", "known_error": "In our tests on 150 semiconductors to which it gave 1 to 4 eV, HSE06 missed the measured gap by 0.3 eV on average, and was up to about 1 eV too narrow in ionic ones."}, "notes": ["Coordinates of k are in the reciprocal axes of the conventional cell."], "structure": {"cell": {"a": 6.355, "b": 10.924, "c": 7.009, "beta": 107.79}, "sites": [["Na", "4g", 0, 0.1697, 0], ["Sc", "4h", 0, 0.3331, 0.5], ["Ti", "2c", 0, 0, 0.5], ["S", "4i", 0.2467, 0, 0.2905], ["S", "8j", 0.2311, 0.1598, 0.711]], "relaxed_in": "r²SCAN", "starting_structure": "a calculated one from the Alexandria database"}, "values": {"band_gap_eV": 1.88, "gap_type": "indirect", "valence_top_at": "Γ", "conduction_bottom_at": "zone-boundary point k = (0, 1, 0)", "least_direct_gap_eV": 2.21, "least_direct_gap_at": "Γ", "band_gap_with_spin_orbit_eV": 1.86}, "ground_state": {"method": "r²SCAN", "program": "dft", "energy_above_hull_meV_per_atom": 18, "band_gap_eV": 1.21, "magnetic_order": "none"}, "notes_on_the_results": {"notes": ["The gap with spin–orbit coupling is HSE06's, less the 0.02 eV that the coupling takes from the gap in r²SCAN on this structure."]}, "run_times": {"this_property": ["HSE06 single point with band energies (11 atoms, 63 k-points, bands at 5 k-points): 23 s on 16 vCPUs (Intel Xeon).", "r²SCAN+SOC single point with band energies (11 atoms, 45 k-points, with a search for the band edges over many further k-points): 21 s on 16 vCPUs (Intel Xeon).", "Together these used 12 vCPU-minutes.", "Of these, the runs added for a study of the band edges with spin–orbit coupling (methods run: r²SCAN+SOC) used 5.6 vCPU-minutes.", "A calculation may also rest on runs that weren't added for it."]}}